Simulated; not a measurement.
{"formula": "MnPd2Ag", "space_group": "P4/mmm", "property": "magnetic ground state among collinear orders", "method": {"name": "r²SCAN", "program": "dft", "known_error": "On metals of V to Ni other than oxides and halides in our tests, it told rightly whether a magnet has a net moment or is an antiferromagnet in 82 of 96, made strong magnets' net moments 14% too large on average, and gave moments to 13 of 22 that have no magnetic order. Its competing phases and elements may have used any of our builds. Put on one zero, their energies agreed within 0.13 meV per atom in nine of ten, but about one magnetic run in fifty ended in another state."}, "notes": ["The moments are spins alone, and a site's is that within a sphere whose radius is about 0.4 of its atom's shortest bond.", "Moments that are too large can reverse the polarisation's sign, as they do in iron.", "In our tests r²SCAN made most magnetic metals' net moments too large, a few by over half. A weak moment can be several times too large, and even a large one may not be real."], "caution": "Some of these results are doubtful; see the notes after them.", "structure": {"cell": {"a": 4.087, "c": 3.702}, "sites": [["Mn", "1a", 0, 0, 0], ["Pd", "2e", 0, 0.5, 0.5], ["Ag", "1c", 0.5, 0.5, 0]], "relaxed_in": "r²SCAN", "starting_structure": "a calculated one from the Alexandria database"}, "values": {"magnetic_order": "ferromagnetic", "kind_of_order_is_decided_in_this_method": true, "net_moment_μB_per_formula_unit": 4.6, "magnetisation_T": 0.87, "site_moments_μB": {"Mn": 4.26, "Pd": 0.14}, "spin_polarisation_at_fermi_level_percent": -2, "list_of_orders": [{"order": "parallel spins", "energy_meV_per_magnetic_atom": 0}, {"order": "spins opposed in none of the Mn–Mn pairs at 3.69 Å and 1/4 at 4.09 Å", "energy_meV_per_magnetic_atom": 12.2}, {"order": "spins opposed in none of the Mn–Mn pairs at 3.69 Å and half at 4.09 Å", "energy_meV_per_magnetic_atom": 23}, {"order": "spins opposed in half of the Mn–Mn pairs at 3.69 Å and half at 4.09 Å", "energy_meV_per_magnetic_atom": 26}, {"order": "spins opposed in all of the Mn–Mn pairs at 3.69 Å and half at 4.09 Å", "energy_meV_per_magnetic_atom": 27}]}, "ground_state": {"method": "r²SCAN", "program": "dft", "energy_above_hull_meV_per_atom": 35}, "notes_on_the_results": {"notes": ["By their coarse meshes of k-points, the list's energies can be several meV off.", "The polarisation is averaged over about 0.1 eV, and is negative since it favours the minority spin.", "This is the lowest state found from ten collinear starts. The list's distances and energies, per Mn, are from rougher runs with fewer k-points, on the structure relaxed from parallel spins. With the two compared states relaxed and with the full k-points, the best other state of short period (spins opposed in none of the pairs at 3.69 Å and half at 4.09 Å) lies 27 meV per Mn higher. An order that turns over less often, as with two layers up and two down, or unevenly, as with one spin in four, lies closer to parallel spins, at +16.3 meV per Mn with the full k-points, but isn't counted as the best other state. At least one more order whose period is longer than the shortest in its direction lies closer too, and isn't counted either. The list leaves out further states, from +49 up."]}}